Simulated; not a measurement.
{"formula": "Ag2FeSnS4", "space_group": "I-42m", "property": "a calculation that gave no result", "of": {"calculation": "a search for hops corrected in HSE06", "settings": {"ion": "Ag", "by": "interstitial", "directions": 1}}, "method": {"name": "a search for hops corrected in HSE06, for the crystal as relaxed in r²SCAN", "program": "dft"}, "notes": ["The remaining notes are on the crystal's structure and ground state.", "r²SCAN can choose the wrong magnetic order, or give one to a crystal that really has none."], "caution": "The crystal's structure or ground state is in some doubt; see the notes after the results.", "structure": {"cell": {"a": 5.542, "c": 11.906}, "sites": [["Ag", "4d", 0, 0.5, 0.25], ["Fe", "2a", 0, 0, 0], ["Sn", "2b", 0, 0, 0.5], ["S", "8i", 0.2407, 0.2407, 0.1139]], "relaxed_in": "r²SCAN", "starting_structure": "a calculated one from the Materials Project"}, "ground_state": {"method": "r²SCAN", "program": "dft", "energy_above_hull_meV_per_atom": 26, "magnetic_order": "antiferromagnetic"}, "notes_on_the_results": {"notes": ["No barrier is given for interstitial Ag, since HSE06's saddle wasn't reached in 10 steps. The search ran in the learned potential PET-OMat, in a supercell of 64 atoms that repeats every 11.1 Å, with the crystal's lattice held. The interstitial is made by adding Ag⁺, against a uniform background charge. The lattice is r²SCAN's, and HSE06's own could give another barrier. r²SCAN by the DFT code ran first, and put the saddle that seems to limit the path at 0.04 eV above one form of the interstitial, which needn't be the lowest in r²SCAN, with no correction for the cell's size. That isn't HSE06's value. As the potential relaxes it, without DFT, the interstitial can rest in several forms. Form A is at (0.18, 0.18, 0.80), with 3 S at 2.42 to 2.61 Å, 1 Fe at 2.78 Å and 2 Ag at 2.80 Å. Form B, which is 0.01 eV higher, is a pair of Ag atoms 2.77 Å apart that share one Ag site. Form C, which is 0.01 eV higher, is at (0.00, 0.00, 0.25), with 4 S at 2.57 to 2.68 Å, 1 Fe at 3.01 Å, 1 Sn at 3.11 Å and 4 Ag at 2.90 Å. Form D, which is 0.07 eV higher, is a pair of Ag atoms 2.76 Å apart that share one Ag site. In HSE06, with the potential's correction for the cell's size, form C is the lowest, and form A is 0.09 eV higher, form B is 0.09 eV higher and form D is 0.14 eV higher. Energies are counted from the interstitial's lowest form, and the potential's values, with the same correction for the cell's size, are in brackets. Those values, all of the potential's other figures below and the lengths of the hops come from structures that the potential relaxed and DFT didn't. The interstitial's hop calculated in HSE06 is one from form A to form B, of 1.51 Å, with its saddle at 0.17 eV (0.01). DFT's steps broke off before they had settled the saddle at 0.17 eV, so that energy is only the last step's, and is no result. The potential's own energies, on structures that it relaxed and DFT didn't, give 0.01 eV. Taken as they stand, DFT's give a path along ⟨110⟩ at 0.17 eV, which includes +0.01 eV for the cell's size, from structures that the potential relaxed and DFT didn't. That figure comes from a run that broke down, so it is no result. In the supercell the potential has 0.00 eV for the saddle that limits its own easiest path, and on the same structures, with no atom moved, a second potential, MACE-MPA-0, has −0.03 eV.", "The remaining notes are on the crystal's structure and ground state.", "Without a U, the gap in r²SCAN of a compound with moments on an open d shell can be several times too narrow."]}, "run_times": {"this_calculation": ["PBEsol+U single point, 2 runs (16 atoms, 15 k-points, spin-polarised): 15 s each on 4 vCPUs (Intel Xeon).", "PBEsol+U search for the lowest filling of the orbitals (16 atoms, 15 k-points, spin-polarised, light settings): 20 s on 4 vCPUs (Intel Xeon).", "HSE06 single point, 2 runs (16 atoms, 9 k-points, spin-polarised): 30 to 34 s each on 16 vCPUs.", "HSE06 single point, 24 runs (65 atoms, 9 k-points, spin-polarised, charged cell): 7.4 to 16 min each on 32 vCPUs (Intel Xeon), summing to 4.8 h.", "r²SCAN single point (16 atoms, 9 k-points, spin-polarised): 15 s on 4 vCPUs (Intel Xeon).", "r²SCAN single point, 12 runs (65 atoms, 9 k-points, spin-polarised, charged cell): 36 s to 1.9 min each on 16 vCPUs, summing to 14 min.", "The learned potential PET-OMat, relaxations and nudged elastic bands for an interstitial's hops, then single points of the smaller cell in MACE-MPA-0 (65 atoms, at least 33 paths, minima and saddles relaxed again with 321 atoms): 19 min on 16 vCPUs (AMD EPYC).", "The learned potential PET-OMat, finite-difference Hessian to precondition DFT's steps, 5 runs (65 atoms): 48 to 50 s each on 4 vCPUs (AMD EPYC), summing to 4.1 min.", "Together these used 163 vCPU-hours."]}}